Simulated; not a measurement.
{"formula": "Sr2PtSnO6", "space_group": "P2_1/c", "property": "band gap under pressure", "method": {"name": "r²SCAN, from cells of slightly less and more volume with the shape and atoms relaxed, at 0 K", "program": "dft", "known_error": "In our tests of r²SCAN on nine mostly stiff crystals without moments, the gap's dE/d ln V was on average 1.0 eV from the measured one and its dE/dP 7 meV per GPa, though a soft crystal's error per GPa can be many times that."}, "notes": ["The slopes leave out spin–orbit coupling, which can change them.", "The remaining notes are on the crystal's structure and ground state.", "In our tests on compounds of Rh, Ir, Pd, Pt or Au with oxygen or a halogen, the gap in r²SCAN was typically 30 to 50% narrower than HSE06's, which may itself be too wide."], "structure": {"cell": {"a": 5.677, "b": 5.655, "c": 9.794, "beta": 125.27}, "sites": [["Sr", "4e", 0.2429, 0.0323, 0.7491], ["Pt", "2a", 0, 0, 0], ["Sn", "2d", 0.5, 0, 0.5], ["O", "4e", 0.1748, 0.2162, 0.462], ["O", "4e", 0.2453, 0.7132, 0.4616], ["O", "4e", 0.3209, 0.0115, 0.2483]], "relaxed_in": "r²SCAN", "starting_structure": "a calculated one from the Alexandria database"}, "values": {"gap_slope_with_pressure_meV_per_GPa": 25.0, "gap_slope_with_log_volume_eV": -4.21, "least_direct_gap_slope_with_log_volume_eV": -4.21, "hydrostatic_bulk_modulus_GPa": 168}, "ground_state": {"method": "r²SCAN", "program": "dft", "energy_above_hull_meV_per_atom": 31, "band_gap_eV": 1.17, "band_gap_with_spin_orbit_eV": 1.09, "magnetic_order": "none"}, "notes_on_the_results": {"notes": ["With 2% less and more volume (steps of 0.02 in ln V), and the shape and atoms relaxed, the pressure changes by +3.53 and −3.21 GPa, which is a bulk modulus of 168 GPa. Each 1% of volume changes a by 0.29%, b by 0.39% and c by 0.31%, and the angles too.", "The r²SCAN gap changes by +87 meV when squeezed and by −81 meV when stretched, so dE/d ln V is −4.21 eV and dE/dP is 25.0 meV per GPa.", "The gap stays direct, so the least direct gap has nearly the same slope."]}, "run_times": {"this_property": ["r²SCAN relaxation in a fixed cell, 9 runs (20 atoms, 150 k-points): from 12 s (1 step) to 23 s (4 steps) on 16 vCPUs (AMD EPYC), summing to 2.7 min.", "r²SCAN single point with band energies, 3 runs (20 atoms, 36 k-points, bands at 58 k-points): 10 to 13 s each on 16 vCPUs (AMD EPYC), summing to 34 s.", "Together these used 52 vCPU-minutes."]}}